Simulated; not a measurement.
{"formula": "NaSeO2Br", "space_group": "P2_1/m", "property": "band gap", "method": {"name": "HSE06, without phonons or spin–orbit coupling, but for the values that name the coupling", "program": "dft", "known_error": "In our tests on 150 semiconductors to which it gave 1 to 4 eV, HSE06 missed the measured gap by 0.3 eV on average, and was up to about 1 eV too narrow in ionic ones."}, "notes": ["HSE06's band edges were sought on its k-mesh, at points where the ground state's bands lie at or near their edges, and where its own levels pointed to a narrower gap. So a place that symmetry doesn't fix is usually taken from those bands, and is only rough.", "In our tests on 16 gaps under 4 eV, HSE06 with the coupling was 0.2 eV narrower than measured on average, and it can be 1 eV narrower in an ionic crystal.", "Coordinates of k are in the reciprocal axes of the conventional cell."], "values": {"band_gap_eV": 2.65, "gap_type": "indirect", "valence_top_at": "Γ", "conduction_bottom_at": "near k = (0.5, 0.36, −0.5)", "least_direct_gap_eV": 3.1, "least_direct_gap_at": "near k = (0.12, 0.35, 0.41)", "band_gap_with_spin_orbit_eV": 2.58}, "structure": {"cell": {"a": 6.345, "b": 4.009, "c": 7.371, "beta": 103.49}, "sites": [["Na", "2e", 0.2154, 0.25, 0.457], ["Se", "2e", 0.1266, 0.25, 0.8972], ["Br", "2e", 0.5621, 0.25, 0.2683], ["O", "2e", 0.9317, 0.25, 0.0471], ["O", "2e", 0.9717, 0.25, 0.6863]], "relaxed_in": "r²SCAN", "starting_structure": "a calculated one from the Alexandria database"}, "ground_state": {"method": "r²SCAN", "program": "dft", "energy_above_hull_meV_per_atom": 53, "band_gap_eV": 1.94, "magnetic_order": "none"}, "notes_on_the_results": {"notes": ["The gap with spin–orbit coupling is HSE06's, less the 0.07 eV that the coupling takes from the gap in r²SCAN on this structure."]}, "run_times": {"this_property": ["HSE06 single point with band energies (10 atoms, 48 k-points, bands at 6 k-points): 18 s on 16 vCPUs (Intel Xeon).", "r²SCAN+SOC single point with band energies (10 atoms, 48 k-points, with a search for the band edges over many further k-points): 9 s on 16 vCPUs (Intel Xeon).", "Together these used 7.2 vCPU-minutes.", "Of these, the runs added for a study of the band edges with spin–orbit coupling (methods run: r²SCAN+SOC) used 2.4 vCPU-minutes.", "A calculation may also rest on runs that weren't added for it."]}}